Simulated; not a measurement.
{"fragment": "Si", "formula": "Si", "covered_by": "N*, 8 in the cell, or 6.8 a nm²", "face": "CoSi(100)", "about": "Part of a network of reactions for the thermal atomic layer deposition of CoSi on itself. The slab was cut from the crystal at rev-vdW-DF2's lattice (a = 4.419 Å), and is 7.5 Å thick, with its lowest 50% of atoms held and Co and Si outermost. In rev-vdW-DF2 it had the lowest surface energy, by only 1 to 3%, of 29 endings of 6 low-index faces that aren't polar, each in its smallest cell, at chemical potentials midway between those of the film's equilibria with its two neighbouring solids. In rev-vdW-DF2's tests of this slab with Cl, CO and an adatom, a finer k-mesh than the energies' moved an energy of adsorption by up to 0.008 eV (0.5%), a wider cell (where the site was the same) by 0.005 eV (0.3%), and more held layers by 0.01 eV (0.7%), where the percentages are of those energies' mean size. The clean slab has no moment in rev-vdW-DF2, but r²SCAN+rVV10 has a magnetic state that is 20 meV an atom lower, which isn't used.", "method": "Plane-wave PAW DFT in our DFT code. rev-vdW-DF2 made the structures and vibrations, from starts that learned potentials proposed, and r²SCAN+rVV10, optB88-vdW and RPBE are single points on those structures. optB88-vdW is close kin to rev-vdW-DF2, so their agreement shows little. RPBE has no dispersion, so it binds large fragments too weakly, to the slab and to each other. A star marks what is adsorbed. Energies are electronic, with no zero-point energy unless they say so. PET-MAD ran with D3 dispersion. The slab is Co48Si48, with its lowest 48 atoms held, in a cell of 1.17 nm² by 22.5 Å, with a dipole correction. Its k-mesh is 2×2 shifted for structures and 3×3 for energies, which are extrapolated from a Gaussian smearing of 0.2 eV. Each energy had a search for lower electronic states. rev-vdW-DF2's also tested for a magnet, and the other methods have spin only where it found one. In a bond or a structure the slab's atoms are marked (s) and the layer's (l), and z is from the slab's highest atom under the layer alone. Atoms count as bonded within 1.22 times the sum of their covalent radii plus 0.1 Å, and hollows of different stacking aren't told apart. Wavenumbers are with the slab held still, so by the reduced mass the stretch of a bond to one of its atoms is too low, by up to about half where that atom is much the lighter. The layer is held still too, so the stretch of a heavy atom's bond to one of its light atoms can be several times too low. The layer's copies are spectators, and whatever the equation names is added to them. Every structure has that same count, which stay whole on the slab but are arranged anew, and its energy is taken against the layer alone, as its own search arranged it, which needn't be the lowest way. What is added can squeeze the spectators into the rest of a small cell, which can cost more than on a wide face at this coverage. Only a metal atom that is added, bare or in a complex, may bond to spectators, and not if one of its ligands is their like. Any other bond to one counts as another species, and so as another step. Whether such a layer would form, or last at a process's temperature, isn't tested here.", "the_layer_alone_in_rev-vdW-DF2": {"copies_by_their_bonds": {"N to 2 Co and 2 Si": 5, "N to 1 Co and 2 Si": 3}, "it_rebuilds_the_face": "It moves atoms of the slab by up to about 1.4 Å."}, "known_errors": ["Against 9 binding energies of H, O and small molecules on Ru, Rh and Ir, derived from measurements, the mean absolute error was 0.33 eV (29% of the mean size) in rev-vdW-DF2, 0.49 (43%) in r²SCAN+rVV10, 0.33 (29%) in optB88-vdW and 0.29 (25%) in RPBE. In rev-vdW-DF2, all of them were too strong. RPBE's error is mostly that of NH₃ and two alkanes, which it binds too weakly or not at all. In rev-vdW-DF2, 7 differences between them of over 0.2 eV (0.61 on average) were 25% off, and 100% had the right sign. So rev-vdW-DF2 missed our pass mark (0.2 eV and 25%, with differences under 50% off and 85% right in sign). Trends between faces are barely tested. No measured case had a halogen, a precursor or a large ligand, or was on Mo or a compound.", "No measured case had B, Si, P, a bare cluster or a C–C scission, and the error in an energy of formation grows with each atom.", "That check is of clean faces. Among spectators only two values were checked, water's binding among O on Ru and CO's barrier to burning among O on Rh (with 0.44 of a layer, against the measured 0.5), and the mean absolute error was 0.18 eV (20% of the mean size) in rev-vdW-DF2, 0.33 (37%) in r²SCAN+rVV10, 0.18 (21%) in optB88-vdW and 0.27 (30%) in RPBE. These are too few for a pass.", "A lower arrangement may exist. A fragment that is no step's reactant has seldom had such a start.", "Of 161 random states and tops on covered faces, a search twice as long from another seed found one lower by over 0.1 eV for 29 (18%), by 1.12 eV at most, and only a higher one for 25. It found one for 1 of the 2 that had none.", "In 14 random cases with no spin in the narrower cells, VASP's r²SCAN+rVV10 gave the saddles' heights over their two ends within 0.008 eV of this program's on average (1.0% of their mean size), and 0.04 eV at worst."], "search": "The learned potential PET-MAD relaxed 124 starts, and then 64 changes to the lowest. Some were set aside, as it bonded to a spectator (57 starts). Another learned potential relaxed the lowest again. DFT relaxed 4 of the proposed structures.", "reaction": "SiH4(g) → Si* + 2 H2(g)", "its_energy_eV": {"covered": {"rev-vdW-DF2": -0.38, "r²SCAN+rVV10": -0.19, "optB88-vdW": -0.31, "RPBE": -0.11, "range": "0.27 eV, 109% of their mean size (0.19 eV without RPBE)", "signs": "agree"}, "clean": {"rev-vdW-DF2": -0.31, "r²SCAN+rVV10": -0.26, "optB88-vdW": -0.15, "RPBE": -0.05}}, "rise_from_the_clean_face_eV": {"rev-vdW-DF2": -0.07, "r²SCAN+rVV10": 0.07, "optB88-vdW": -0.16, "RPBE": -0.06, "range": "0.23 eV, of values near zero (0.23 eV without RPBE)", "signs": "differ"}, "in_rev-vdW-DF2": {"bonded": "Si to 2 Co and 2 Si", "bonded_on_the_clean_face": "Si to 3 Co and 2 Si", "bonds_to_the_slab_Å": {"Si1–Co(s)": [2.21, 2.24], "Si1–Si(s)": [2.43, 2.9]}, "bader_charge_e": 0.46, "work_function_eV": {"the_layer_alone": 5.45, "with_it": 5.37}, "moment_of_the_cell_μB": {"the_layer_alone": 1.65, "with_it": 1.77}, "wavenumbers_cm-1": "108 291 319", "to_the_nearest_spectators_Å": ["Si1–N(l) 3.78", "Si1–N(l) 3.87", "Si1–N(l) 4.02"], "structure_Å": "Si1 0.00 0.00 1.15; Si(s) 0.50 0.03 -1.23; Si(s) -0.30 2.45 -0.37; Co(s) 1.46 1.44 0.33; Co(s) -0.98 -1.42 -0.28; N(l) -3.03 -2.03 0.15; N(l) 3.48 1.42 0.21; N(l) 3.78 -1.32 0.77"}, "notes_on_the_results": {"doubts": ["Si*, with the layer, moves an atom of the slab by about 1.43 Å, so it doesn't simply lie on the face as that was cut.", "Si* has a moment, but r²SCAN+rVV10 would make the whole slab a magnet. So that method ran without spin, and its energy includes rev-vdW-DF2's change with spin, of -0.05 eV.", "The layer alone has a moment, but r²SCAN+rVV10 would make the whole slab a magnet. So that method ran without spin, and its energy includes rev-vdW-DF2's change with spin, of -0.05 eV."]}, "run_times": ["a search for a fragment's layers with the learned potential PET-MAD (114 atoms): 4,236 s on 16 vCPUs (AMD EPYC).", "anneals by molecular dynamics, and relaxations with a learned potential, and not DFT (104 atoms): 116 s on one shared H100.", "relaxations with a learned potential, and not DFT, 2 runs (104 to 105 atoms): 2 s each on one shared H100.", "rev-vdW-DF2 relaxation of a slab in our DFT code, 7 runs (104 to 105 atoms): 71 to 271 s each on 16 vCPUs (AMD EPYC, Intel Xeon).", "rev-vdW-DF2 single point on a slab in our DFT code, with a search for lower electronic states, 8 runs (104 to 105 atoms): 22 to 2,671 s each on 16 vCPUs (AMD EPYC, Intel Xeon).", "a search for a fragment's poses with the learned potential PET-MAD (97 atoms): 99 s on 16 vCPUs (AMD EPYC).", "a search for a fragment's poses among spectators with the learned potential PET-MAD (105 atoms): 587 s on 16 vCPUs (Intel Xeon).", "r²SCAN+rVV10 single point on a slab in our DFT code, with a search for lower electronic states, 3 runs (104 to 105 atoms): 149 to 450 s each on 16 vCPUs (AMD EPYC, Intel Xeon).", "optB88-vdW single point on a slab in our DFT code, with a search for lower electronic states, 3 runs (104 to 105 atoms): 456 to 1,714 s each on 32 vCPUs (AMD EPYC).", "RPBE single point on a slab in our DFT code, with a search for lower electronic states, 3 runs (104 to 105 atoms): 404 to 557 s each on 32 vCPUs (AMD EPYC, Intel Xeon).", "rev-vdW-DF2 force constants of an adsorbate by finite differences in our DFT code (105 atoms): 96 s on 16 vCPUs (AMD EPYC)."]}